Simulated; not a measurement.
{"formula": "Cu2ZnGeS4", "space_group": "I-4", "property": "relaxed structure and ground state", "method": {"name": "revPBE", "program": "dft", "in_general": "The crystal is relaxed with density functional theory in a plane-wave PAW code, using revPBE, a GGA functional, with spin. DFT starts from a learned potential's guess (PET-MAD or PET-OMat) where that lies near the starting structure, and from the starting structure too where the guess goes far. A few collinear magnetic orders are tried wherever a moment survives, and the relaxation keeps the starting symmetry unless such an order lowers it. All this is at 0 K, for perfectly ordered crystals, without zero-point energy, spin–orbit coupling, a Hubbard U or long-range dispersion forces."}, "values": {"volume_Å3_per_atom": 19.63, "density_g_per_cm3": 4.16, "formation_energy_eV_per_atom": -0.411, "band_gap_eV": 0.44, "least_direct_gap_eV": 0.44, "magnetic_order": "none"}, "structure": {"cell": {"a": 5.41, "c": 10.734}, "sites": [["Cu", "2a", 0, 0, 0], ["Cu", "2c", 0, 0.5, 0.25], ["Zn", "2b", 0, 0, 0.5], ["Ge", "2d", 0, 0.5, 0.75], ["S", "8g", 0.2423, 0.2494, 0.8729]], "relaxed_in": "revPBE", "starting_structure": "a calculated one from the Materials Cloud three-dimensional crystals database, as copied in the data set Massive Atomic Diversity", "before_relaxation": {"space_group": "I-4", "cell": {"a": 5.267, "c": 10.484}, "sites": [["Cu", "2a", 0, 0, 0], ["Cu", "2c", 0, 0.5, 0.25], ["Zn", "2b", 0, 0, 0.5], ["Ge", "2d", 0, 0.5, 0.75], ["S", "8g", 0.2442, 0.2461, 0.8736]]}}, "notes_on_the_results": {"notes": ["Relaxed Cu₂ZnGeS₄: space group I-4, 8 atoms in the primitive cell, 19.63 Å³ per atom, 4.16 g/cm³", "Neighbours: Cu1 has 4 S at 2.32 Å [CuS₄ tetrahedron]. Cu2 has 4 S at 2.35 Å [CuS₄ tetrahedron]. Zn has 4 S at 2.38 Å [ZnS₄ tetrahedron]. Ge has 4 S at 2.30 Å [GeS₄ tetrahedron]. S has 1 Ge at 2.30 Å, 2 Cu at 2.32 and 2.35 Å and 1 Zn at 2.38 Å. The shortest Cu–Cu distance is 3.81 Å, Cu–Zn 3.81 Å, Cu–Ge 3.81 Å and Zn–Ge 3.81 Å.", "Formation energy: −0.411 eV per atom, from fcc Cu (space group Fm-3m), hcp Zn (space group P6_3/mmc), Ge (space group Fd-3m) and orthorhombic S₈ (space group Fddd).", "Magnetism: no moments survive from a start with parallel spins.", "Band gap (revPBE): 0.44 eV, direct, at Γ."]}, "run_times": {"this_calculation": ["revPBE single point, 3 runs (8 atoms): from 8 s (245 k-points) to 25 s (256 k-points) on 4 vCPUs, summing to 50 s.", "revPBE relaxation (8 atoms, 128 k-points, 6 steps): 12 s on 4 vCPUs (AMD EPYC).", "revPBE single point with band energies, 2 runs (8 atoms, 128 k-points): 8 s (bands at 3 k-points) and 13 s (bands at 126 k-points) on 4 vCPUs (AMD EPYC).", "Together these used 5.5 vCPU-minutes."]}}